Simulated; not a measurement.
{"formula": "Ti4IrZn", "space_group": "P4/mmm", "property": "plasma frequency and Fermi velocity", "method": {"name": "r²SCAN", "program": "The DFT code and BoltzTraP2 26.3.1", "known_error": "In our tests on 28 metals, its plasma frequencies missed the measured ones by 13% in the median and were mostly too high, most of all in the magnets Fe and FeSn, at 1.7 and 2.6 times the measured."}, "notes": ["BoltzTraP2 interpolated the bands from 216 irreducible k-points. The sums over the Fermi surface are at 300 K, without spin–orbit coupling. The plasma frequency is Drude's, unscreened. All electrons are taken to have one mean free path λ, which isn't calculated. Correlations that make electrons heavier are left out."], "values": {"plasma_frequency_eV": 3.58, "rms_fermi_velocity_1e5_m_per_s": 3.47, "resistivity_times_mean_free_path_1e-16_ohm_m2": 14.3, "lowest_plasma_frequency_eV": 2.25, "highest_plasma_frequency_eV": 4.08, "resistivity_times_mean_free_path_along_best_axis_1e-16_ohm_m2": 11.0, "resistivity_times_mean_free_path_along_worst_axis_1e-16_ohm_m2": 35.7}, "structure": {"cell": {"a": 3.049, "c": 10.137}, "sites": [["Ti", "2g", 0, 0, 0.332], ["Ti", "2h", 0.5, 0.5, 0.1577], ["Ir", "1a", 0, 0, 0], ["Zn", "1d", 0.5, 0.5, 0.5]], "relaxed_in": "r²SCAN", "starting_structure": "a calculated one from the Open Quantum Materials Database"}, "ground_state": {"method": "r²SCAN", "program": "dft", "energy_above_hull_meV_per_atom": 19, "magnetic_order": "none"}, "notes_on_the_results": {"notes": ["The plasma frequency is 4.08 eV in the ab plane and 2.25 along c, with a root mean square of 3.58. On their own k-mesh, these sums have 0.64 states per eV and atom at the Fermi level.", "The resistivity times λ is 11.0 × 10⁻¹⁶ Ω m² in the ab plane and 35.7 along c, with a harmonic mean of 14.3."]}, "run_times": {"this_property": ["r²SCAN single point with band energies, 3 runs (6 atoms, 486 k-points): from 13 s (bands at 84 k-points) to 21 s (bands at 320 k-points) on 4 vCPUs (AMD EPYC), summing to 52 s.", "BoltzTraP2, band interpolation and Boltzmann transport, 2 runs (6 atoms, 5 bands): 4 s (84 irreducible k-points) and 4 s (216 irreducible k-points) on 4 vCPUs (AMD EPYC).", "Together these used 4.0 vCPU-minutes."]}}